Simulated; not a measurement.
{"formula": "AgPbF4", "space_group": "I4/mcm", "property": "a calculation that gave no result", "of": {"calculation": "magnetocrystalline anisotropy", "settings": {"functional": "r2SCAN", "self-consistent": false}}, "method": {"name": "magnetocrystalline anisotropy, for the crystal as relaxed in r²SCAN", "program": "dft"}, "notes": ["The remaining notes are on the crystal's structure and ground state.", "r²SCAN can choose the wrong magnetic order, or give one to a crystal that really has none."], "caution": "The crystal's structure or ground state is in some doubt; see the notes after the results.", "structure": {"cell": {"a": 5.794, "c": 11.323}, "sites": [["Ag", "4d", 0, 0.5, 0], ["Pb", "4a", 0, 0, 0.25], ["F", "16l", 0.1869, 0.6869, 0.1271]], "relaxed_in": "r²SCAN", "starting_structure": "a calculated one, made by putting other elements into a structure from the Materials Project or the Crystallography Open Database and relaxing it with the learned potential PET-OMat"}, "ground_state": {"method": "r²SCAN", "program": "dft", "energy_above_hull_meV_per_atom": 0, "magnetic_order": "antiferromagnetic"}, "notes_on_the_results": {"notes": ["The anisotropy is not settled, since the spins' response to spin–orbit coupling could not be solved in second variation. Self-consistent runs, which don't need that response, weren't made.", "The remaining notes are on the crystal's structure and ground state.", "Without a U, the gap in r²SCAN of a compound with moments on an open d shell can be several times too narrow."]}, "run_times": {"this_calculation": ["r²SCAN single point with force-theorem magnetic anisotropy, stopped by an error (24 atoms, 48 k-points, spin-polarised): 47 s on 16 vCPUs (Intel Xeon).", "r²SCAN single point (24 atoms, 48 k-points, spin-polarised): 14 s on 16 vCPUs (Intel Xeon).", "pymatgen, Ewald sums of magnetic dipoles: 1 s on 4 vCPUs (AMD EPYC).", "Together these used 16 vCPU-minutes."]}}